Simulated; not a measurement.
{"formula": "Ca2ScGaTe5", "space_group": "Cmc2_1", "property": "orbital make-up of the electronic states", "method": {"name": "r²SCAN+rVV10, with Löwdin's projections of the states", "program": "our DFT code", "known_error": "In our tests on 61 crystals, our DFT code and VASP agreed within 0.05 eV on a centre and 1 point on a share nine times in ten, but another choice of orbitals often changes a share by 10 to 60% of itself, and typically moves a centre by 0.1 eV, or by 0.3 for an early metal's d and 0.7 for a metal's p."}, "notes": ["Our DFT code projects the states on free atoms' orbitals, made orthogonal by Löwdin's method, and our own script averages over energy, so counts and shares are approximate.", "A shell's centre is the mean energy of the middle 80% of its filled states, over all its element's atoms, and its marks are the means around their 10% and 90% points. Its count includes its share of the bonds, so a formally empty shell has one too.", "Energies are from the valence-band top, and states are counted down to −17 eV. A shell may have gaps between its marks, so its centre is a mean and needn't be a level. Weight in a distant band can pull a mark far out, and the centre too.", "The shares of the highest filled and the lowest empty state are means over any states that are degenerate with them. Those within 0.3 eV can differ, since a flatter band nearby can outweigh that state.", "The rest of the states lies in shells that aren't named, such as most elements' outer s, or in no orbital, as between the atoms. Most metals' empty p shells aren't projected on, so their neighbours' counts and shares take in part of that weight.", "The empty d shell of Ca is projected on for the shares, and not for the counts.", "The d shells of Ca and Sc are wide enough to take in part of the neighbours' states, so their weight in the filled states can be too high.", "These states are calculated without spin–orbit coupling, which would split Te 5p.", "The remaining notes are on the crystal's structure and ground state.", "Without spin–orbit coupling, a narrow gap in r²SCAN+rVV10 of a compound of Sb, Te, Hg or Tl can be too wide as well as too narrow.", "With spin–orbit coupling a gap in r²SCAN+rVV10 is usually too narrow, so it needn't be nearer the real one than the gap without."], "values": {"filled_shells": {"Sc 3d": {"electrons_per_atom": 1.7, "centre_eV": -2.13, "lower_mark_eV": null, "upper_mark_eV": -1.0}, "Ga 4s": {"electrons_per_atom": 1.1, "centre_eV": -7.29, "lower_mark_eV": -12.0, "upper_mark_eV": -4.0}, "Ga 4p": {"electrons_per_atom": 2.0, "centre_eV": null, "lower_mark_eV": null, "upper_mark_eV": -1.6}, "Te 5s": {"electrons_per_atom": 1.8, "centre_eV": -10.72, "lower_mark_eV": -11.7, "upper_mark_eV": -8.1}, "Te 5p": {"electrons_per_atom": 4.8, "centre_eV": -2.21, "lower_mark_eV": -4.2, "upper_mark_eV": -0.8}}, "shares_within_0.3_eV_of_the_valence_band_top_percent": {"Te 5p": 88, "Sc 3d": 4, "Ca 3d": 3, "Ga 4p": 2, "Te 5s": 1, "the rest": 2}, "shares_within_0.3_eV_of_the_conduction_band_bottom_percent": {"Sc 3d": 37, "Te 5p": 19, "Ga 4s": 18, "Ca 3d": 10, "Ga 4p": 4, "Te 5s": 3, "the rest": 9}, "shares_of_the_highest_filled_state_percent": {"Te 5p": 87, "Ga 4p": 3, "Ca 3d": 3, "Sc 3d": 2, "Te 5s": 2, "the rest": 2}, "shares_of_the_lowest_empty_state_percent": {"Ga 4s": 29, "Te 5p": 21, "Sc 3d": 21, "Ca 3d": 9, "Te 5s": 4, "Ga 4p": 3, "the rest": 11}}, "structure": {"cell": {"a": 4.19, "b": 19.127, "c": 13.39}, "sites": [["Ca", "4a", 0, 0.119, 0], ["Ca", "4a", 0, 0.1279, 0.3561], ["Sc", "4a", 0, 0.2056, 0.6529], ["Ga", "4a", 0, 0.4397, 0.2441], ["Te", "4a", 0, 0.0466, 0.6273], ["Te", "4a", 0, 0.2903, 0.004], ["Te", "4a", 0, 0.3091, 0.3107], ["Te", "4a", 0, 0.3553, 0.6746], ["Te", "4a", 0, 0.4971, 0.9115]], "relaxed_in": "r²SCAN+rVV10", "starting_structure": "a calculated one from the Alexandria database"}, "ground_state": {"method": "r²SCAN+rVV10", "program": "our DFT code", "energy_above_hull_meV_per_atom": 53, "magnetic_order": "none"}, "notes_on_the_results": {"notes": ["Part of Ga 4p lies far down, among the s bands, which pull its lower mark down to −11.2 eV, and can pull its centre too, which comes out at −5.19 eV, so neither is given as a value.", "Part of Sc 3d lies far down, among the s bands, which pull its lower mark down to −6.8 eV, so that isn't given as a value."]}, "run_times": {"this_property": ["Our DFT code, r²SCAN+rVV10 single point with density of states, 2 runs (18 atoms, 147 k-points, 980-point k-mesh for the density of states): 3.0 to 4.0 min each on 16 vCPUs (AMD EPYC).", "Of these, the runs added for the analysis of the shells (methods run: r²SCAN+rVV10) used 64 vCPU-minutes.", "Of these, the runs added for the analysis of the band edges (methods run: r²SCAN+rVV10) used 49 vCPU-minutes.", "A calculation may also rest on runs that weren't added for it."]}}